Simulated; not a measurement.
{"title": "The residual resistivity of HfAl (CrB type) with vacancies on sites of Al, 6.2 for each 100 of all its sites, which is 12% of its Al sites", "composition, at.%": {"Hf": 53.3, "Al": 46.7}, "the perfect crystal": "HfAl (CrB type), Cmcm (63)", "series": ["The residual resistivity of HfAl (CrB type) with vacancies on sites of Al", "The residual resistivity of HfAl (CrB type) with defects, about 6 for each 100 of all the crystal's sites", "The residual resistivity of aluminides with vacancies on sites of Al, about 6 for each 100 of all the crystal's sites"], "method": "The Kubo–Greenwood formula, summed by our own script on the levels and velocities of plane-wave PAW DFT in VASP 6.6.1, in r²SCAN, PBEsol and LDA, all on structures that PBEsol relaxed at 400 eV on 2×2×2 k-points. Each method has one self-consistent run on each cell, on 8 other inequivalent k-points, at 400 eV, with a Gaussian smearing of 0.1 eV and the PBE PAW datasets Al and Hf_pv. The runs have no spin, and no moments were tried. A periodic cell conducts perfectly by itself, so each one's conductivity, as a mean over directions, was summed with an added scattering rate η of 0.1 to 0.5 eV (a Lorentzian's half width), and fitted to 1/(ρ + aη) + cη. The result is the cells' mean ρ, and the extrapolation is our own. The atoms are at rest, so it leaves out phonons, as well as grain boundaries, surfaces, spin–orbit coupling and localisation beyond the cell.", "structures found by": "Three supercells of different shapes each had 96 Hf and 96 Al sites. In each, 12 random Al atoms were taken out. Each cell was shaken and relaxed on the learned potential PET-MAD, and PBEsol then relaxed its atoms and its cell. The disorder is frozen in, and wasn't annealed. We didn't calculate whether the crystal would hold so much, or would hold it in this form, so a real film may instead have other defects, clusters or a second phase.", "our tests": "We compared about 680 of our results with about 3 defects for each 100 sites, in PBEsol, with the dilute limit by another method and program, which they needn't match exactly. In hosts with ample carriers, about 530 defects with no spin gave a median of 0.99 times that limit, with four fifths between 0.78 and 1.22 times, and all between 0.3 and 2.5. Another 70 weak scatterers, whose limit is under 5 µΩ·cm, gave 0.8 to 2.3 times, and 34 that were run with spin 0.2 to 1.9. In semimetals and other hosts with few carriers, 46 gave 0.1 to 3.3 times. That leaves out the cases that we call unresolved and ten whose guests lay in another place, and no larger amount was compared. The functionals share these errors, so their spread is no bound on them.", "lab check": "This method narrowly passed its lab check on crystals. r²SCAN (or PBEsol, for three with moments) was off by a factor of 1.32 on average, where our limit for passing is 1.35, against the measured residual resistivities of 21 crystals with 2 to 26% of vacancies or solutes. It gave 0.6 to 1.3 times the measured value, but 3.5 times for one nitride whose perfect crystal is unstable. It put in the right order all ten pairs that differ only in amount, and whose measured values differ by over 20%. None had interstitials or exchanged atoms, and none was of NiAl, TiN, Ru, Mo, Rh or Ir.", "results": {"r²SCAN": {"the residual resistivity, in µΩ·cm": 100, "the same from each cell alone, µΩ·cm": [95.8, 113, 91.4], "the same from η of 0.2 to 0.6 eV, µΩ·cm": 102, "the same for the perfect crystal, which should give zero, µΩ·cm": 2.0, "states at the Fermi level, per eV and atom": 0.63, "the perfect crystal's states there": 0.48}, "PBEsol": {"the residual resistivity, in µΩ·cm": 99.9, "the same from each cell alone, µΩ·cm": [97.1, 112, 91.1], "the same from η of 0.2 to 0.6 eV, µΩ·cm": 102, "the same for the perfect crystal, which should give zero, µΩ·cm": 2.5, "states at the Fermi level, per eV and atom": 0.71, "the perfect crystal's states there": 0.53}, "LDA": {"the residual resistivity, in µΩ·cm": 100, "the same from each cell alone, µΩ·cm": [97.6, 111, 91.5], "the same from η of 0.2 to 0.6 eV, µΩ·cm": 102, "the same for the perfect crystal, which should give zero, µΩ·cm": 2.7, "states at the Fermi level, per eV and atom": 0.73, "the perfect crystal's states there": 0.55}}, "the methods' range, as % of their mean": 0, "the resistivity over the number of defects for each 100 of all the sites, µΩ·cm": {"r²SCAN": 16, "PBEsol": 16, "LDA": 16}, "each element's rough share of the states at the Fermi level within the atoms' spheres, in r²SCAN, %": {"Hf": 93, "Al": 7}, "the relaxed cells, in PBEsol": {"density, g/cm³": 9.26, "the perfect crystal's density, g/cm³": 9.23, "swelling over the perfect crystal with as many sites, % by volume (unsure by 0.5 points or more)": -1.9, "the largest principal strain of any cell against the perfect crystal, at equal volumes, % (unsure by up to 2 points)": 1.5, "rms move of the atoms from their sites, Å": 0.11, "shortest and typical distance from an atom of the first element to the nearest of the second, Å": {"Al–Al": [2.53, 2.58], "Al–Hf": [2.76, 2.82], "Hf–Hf": [3.02, 3.13]}}, "the first cell": {"vectors, Å": [[-6.464, 10.787, 8.361], [6.431, 10.772, -8.368], [-12.895, 0.023, -8.365]], "atoms, Å": [["Al", -14.66, 10.03, 1.07], ["Al", -7.91, 0.76, -5.24], ["Al", -12.97, 15.42, -3.1], ["Al", -6.45, 6.15, -9.39], ["Al", -12.85, 4.71, -3.09], ["Al", -11.25, 10.04, -3.14], ["Al", -11.25, 11.5, -0.96], ["Al", -11.44, 11.48, 3.09], ["Al", -9.71, 15.45, -7.34], ["Al", -9.65, 16.98, -5.26], ["Al", -9.65, 15.45, -3.16], ["Al", -9.66, 16.97, -1.05], ["Al", -9.75, 6.1, -5.3], ["Al", -9.73, 4.64, -3.18], ["Al", -9.59, 6.14, -1.07], ["Al", -8.12, 11.47, -5.34], ["Al", -8.13, 10.04, -3.17], ["Al", -8.09, 11.54, -1.02], ["Al", -7.99, 10.1, 1.11], ["Al", -8.1, 10.08, 5.13], ["Al", -1.68, 0.74, -1.05], ["Al", -6.44, 15.48, -7.44], ["Al", -6.49, 16.91, -5.27], ["Al", -6.51, 15.44, -3.14], ["Al", -6.49, 16.94, -1.04], ["Al", -6.48, 15.44, 1.07], ["Al", -0.03, 6.17, -5.18], ["Al", -6.34, 4.68, -7.29], ["Al", -6.36, 6.18, -5.2], ["Al", -6.46, 4.64, -3.17], ["Al", -6.59, 6.11, -1.05], ["Al", -6.51, 4.61, 1.03], ["Al", 0.01, 16.92, -5.28], ["Al", -4.96, 11.47, -9.5], ["Al", -4.68, 10.04, -7.33], ["Al", -4.79, 11.56, -5.23], ["Al", -5.04, 10.06, -3.17], ["Al", -5.05, 11.56, -1.04], ["Al", -4.84, 10.02, 1.01], ["Al", -4.7, 11.53, 3.12], ["Al", -4.81, 10.11, 5.27], ["Al", -3.23, 15.4, -7.34], ["Al", -3.27, 16.91, -5.25], ["Al", -3.25, 15.4, -3.15], ["Al", -3.25, 16.92, -1.06], ["Al", -3.25, 15.4, 1.04], ["Al", -3.24, 16.9, 3.15], ["Al", -4.88, 20.8, -3.16], ["Al", 1.73, 11.5, -9.42], ["Al", -3.23, 4.66, -7.3], ["Al", -3.26, 6.16, -5.17], ["Al", -3.26, 4.69, -3.01], ["Al", -3.18, 4.7, 0.93], ["Al", -3.15, 6.16, 3.09], ["Al", -1.46, 10.11, -11.49], ["Al", -1.69, 10.05, -7.34], ["Al", -1.64, 11.49, -5.17], ["Al", -1.59, 10.08, 0.96], ["Al", -14.58, 11.56, -5.24], ["Al", -14.54, 10.06, -3.1], ["Al", -14.49, 11.56, -1.0], ["Al", -0.02, 15.41, -3.16], ["Al", 0.0, 16.95, -1.07], ["Al", -12.91, 15.46, -7.33], ["Al", -12.94, 16.95, -5.21], ["Al", 0.06, 4.62, -3.1], ["Al", 0.11, 6.11, -1.03], ["Al", -13.02, 4.67, -7.32], ["Al", -12.98, 6.19, -5.25], ["Al", 1.53, 10.02, -7.28], ["Al", 1.51, 11.55, -5.2], ["Al", 1.77, 10.03, -3.11], ["Al", -11.22, 11.53, -9.41], ["Al", -11.46, 10.06, -7.35], ["Al", -11.31, 11.57, -5.26], ["Al", -9.71, 15.47, -11.51], ["Al", -9.81, 16.94, -9.4], ["Al", -11.32, 20.92, -7.3], ["Al", -9.67, 4.65, -11.46], ["Al", -9.7, 6.1, -9.31], ["Al", 4.9, 10.01, -7.31], ["Al", -8.14, 11.52, -13.61], ["Al", -8.17, 10.06, -11.46], ["Al", -8.0, 11.52, -9.37], ["Hf", -8.04, 17.96, -7.42], ["Hf", -8.14, 3.63, -5.32], ["Hf", -12.91, 12.56, -3.13], ["Hf", -6.46, 9.01, -9.39], ["Hf", -6.45, 12.57, -11.62], ["Hf", -12.87, 9.08, -0.98], ["Hf", -11.32, 7.19, -3.1], ["Hf", -11.26, 14.39, -1.06], ["Hf", -4.87, 17.9, -7.39], ["Hf", -4.78, 3.54, -5.2], ["Hf", -9.69, 12.58, -7.36], ["Hf", -9.74, 19.88, -5.09], ["Hf", -9.68, 12.59, -3.15], ["Hf", -3.26, 9.08, -9.58], ["Hf", -9.71, 1.72, -7.2], ["Hf", -9.68, 9.0, -5.35], ["Hf", -3.26, 12.52, -11.62], ["Hf", -9.72, 9.0, -0.97], ["Hf", -8.03, 7.12, -7.28], ["Hf", -8.06, 14.37, -5.3], ["Hf", -8.11, 7.2, -3.21], ["Hf", -8.1, 14.38, -1.01], ["Hf", -8.1, 7.25, 1.09], ["Hf", -1.63, 3.67, -5.16], ["Hf", -1.64, 17.96, -3.18], ["Hf", -1.55, 3.55, -1.08], ["Hf", -6.42, 12.59, -7.31], ["Hf", -6.42, 19.75, -5.37], ["Hf", -6.54, 12.6, -3.21], ["Hf", -0.01, 9.01, -9.38], ["Hf", -6.52, 12.57, 1.18], ["Hf", -0.08, 9.05, -5.06], ["Hf", -12.92, 12.64, 1.01], ["Hf", -6.52, 9.05, -5.36], ["Hf", -6.45, 1.8, -3.03], ["Hf", -6.49, 8.94, -1.05], ["Hf", -0.05, 12.51, -7.42], ["Hf", -6.4, 9.0, 3.14], ["Hf", -11.31, 17.96, -3.15], ["Hf", -4.81, 14.3, -9.45], ["Hf", -4.83, 7.24, -7.34], ["Hf", -4.88, 14.41, -5.25], ["Hf", -4.79, 7.2, -2.96], ["Hf", -4.87, 14.39, -1.05], ["Hf", -4.78, 7.15, 0.91], ["Hf", -4.86, 14.37, 3.15], ["Hf", -4.84, 7.21, 5.18], ["Hf", -11.26, 3.6, -9.31], ["Hf", -3.21, 12.55, -7.4], ["Hf", -9.75, 9.04, 3.05], ["Hf", -3.23, 12.48, -3.02], ["Hf", -3.24, 19.76, -1.03], ["Hf", -3.19, 12.51, 0.86], ["Hf", 3.21, 8.96, -5.27], ["Hf", -4.86, 17.95, -3.16], ["Hf", -4.91, 3.57, -1.04], ["Hf", -9.64, 12.53, 1.15], ["Hf", -3.18, 9.03, -5.02], ["Hf", -3.2, 1.79, -3.25], ["Hf", -3.22, 9.23, -1.2], ["Hf", 3.17, 12.59, -7.29], ["Hf", -3.21, 8.98, 3.1], ["Hf", -8.07, 18.05, -3.16], ["Hf", -1.66, 14.32, -9.48], ["Hf", -1.62, 7.2, -7.28], ["Hf", -1.64, 14.33, -5.21], ["Hf", -1.65, 7.1, -3.0], ["Hf", -1.63, 14.41, -1.07], ["Hf", -1.71, 7.24, 0.82], ["Hf", -14.52, 14.4, -5.23], ["Hf", -14.48, 7.19, -3.03], ["Hf", -8.13, 3.62, -9.25], ["Hf", -0.07, 12.5, -3.04], ["Hf", -0.04, 19.82, -1.08], ["Hf", -12.97, 12.58, -7.4], ["Hf", -6.41, 9.06, -13.47], ["Hf", -6.46, 12.53, 5.18], ["Hf", -0.06, 9.0, -1.2], ["Hf", -12.85, 1.79, -7.32], ["Hf", -12.95, 9.02, -5.18], ["Hf", -4.87, 17.95, 1.06], ["Hf", 1.6, 14.4, -5.27], ["Hf", 1.63, 7.2, -3.12], ["Hf", -11.33, 14.36, -9.44], ["Hf", -11.32, 7.25, -7.31], ["Hf", -11.33, 14.43, -5.21], ["Hf", -9.68, 12.64, -11.52], ["Hf", -16.14, 9.0, -1.05], ["Hf", -11.34, 18.06, -7.27], ["Hf", -11.29, 3.63, -5.3], ["Hf", -16.15, 12.59, -3.03], ["Hf", -9.59, 9.01, -9.22], ["Hf", -1.63, 17.95, 1.03], ["Hf", -8.08, 14.35, -13.56], ["Hf", -8.06, 7.22, -11.48], ["Hf", -8.09, 14.42, -9.44]]}, "run_times": ["relaxations with the learned potential PET-MAD, and not DFT, 4 runs (180 to 192 atoms): 22 to 35 s each on 4 vCPUs (AMD EPYC, Intel Xeon).", "PBEsol relaxation, in VASP, 4 runs (180 to 192 atoms): 817 to 3,561 s each on 32 vCPUs (AMD EPYC, Intel Xeon).", "r²SCAN single point with optical matrix elements, in VASP, 6 runs (180 to 192 atoms): 1,688 to 4,123 s each on 32 vCPUs (AMD EPYC).", "PBEsol single point with optical matrix elements, in VASP, 6 runs (180 to 192 atoms): 2,002 to 3,029 s each on 32 vCPUs (AMD EPYC, Intel Xeon).", "LDA single point with optical matrix elements, in VASP, 6 runs (180 to 192 atoms): 1,183 to 2,745 s each on 32 vCPUs (AMD EPYC, Intel Xeon)."]}